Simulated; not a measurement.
{"formula": "YGaGe", "space_group": "I4_1md", "property": "electric field gradients and quadrupole couplings", "method": {"name": "r²SCAN", "program": "dft", "known_error": "In our tests on 74 crystals, 83 quadrupole couplings of various elements lay typically 10% from the measured ones, and within 25% four times in five, though small ones can be far off."}, "notes": ["The gradients are for atoms at rest. Vzz is the tensor's principal value of largest size. A coupling is the size of eQVzz/h, for the isotope's tabulated quadrupole moment Q (Stone, IAEA, INDC(NDS)-0833, 2021)."], "caution": "Some of these results are doubtful; see the notes after them.", "values": {"sites": {"Y": {"Vzz_1e21_V_per_m2": 0.72, "asymmetry": 0.81}, "Ga": {"Vzz_1e21_V_per_m2": -2.65, "asymmetry": 0.3, "Vzz_axis": "at right angles to c", "isotope": "69Ga", "quadrupole_coupling_size_MHz": 11.0, "highest_NQR_line_MHz": 5.57}, "Ge": {"Vzz_1e21_V_per_m2": -5.24, "asymmetry": 0.37, "isotope": "73Ge", "quadrupole_coupling_size_MHz": 24.8, "highest_NQR_line_MHz": 4.09}}}, "structure": {"cell": {"a": 4.16, "c": 14.277}, "sites": [["Y", "4a", 0, 0, 0], ["Ga", "4a", 0, 0, 0.4165], ["Ge", "4a", 0, 0, 0.5828]], "relaxed_in": "r²SCAN", "starting_structure": "a guess, made by putting other elements into another crystal's structure, and relaxing or resizing it with learned potentials"}, "ground_state": {"method": "r²SCAN", "program": "dft", "energy_above_hull_meV_per_atom": 30, "magnetic_order": "none"}, "notes_on_the_results": {"notes": ["By Löwdin's projections, Ga's p orbital along the axis of Vzz holds 0.93 electrons, and the two across it 0.73 each on average. These counts move charge from anions to cations, so they compare only between sites with like neighbours, and to about 0.03 electron. In our tests an imbalance of under 0.2 electron followed the gradient poorly.", "At Y and Ge, a coarser mesh of k-points may change the gradient by up to a quarter, or by 0.04 × 10²¹ V/m² where it is small.", "Where the asymmetry is near 1, Vzz's sign and axis say little.", "The remaining notes are on the crystal's structure and ground state.", "Learned potentials relaxed some other structures of this formula and put them higher, and DFT didn't calculate them, so one may still be lower."]}, "run_times": {"this_property": ["r²SCAN single point with electric field gradients (6 atoms, 3,200 k-points): 16 s on 16 vCPUs (AMD EPYC).", "r²SCAN single point with electric field gradients (6 atoms, 1,728 k-points): 56 s on 4 vCPUs (Intel Xeon).", "r²SCAN single point (6 atoms, 800 k-points): 38 s on 4 vCPUs (Intel Xeon).", "Together these used 11 vCPU-minutes."]}}